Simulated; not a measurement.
{"formula": "AgCoPuCl6", "space_group": "P-31c", "property": "Bader charges", "method": {"name": "r²SCAN+U (U = 2.3 eV on Co and 1 eV on Pu), with Bader's analysis of the density", "program": "our DFT code", "known_error": "In our tests on over 100 crystals, our DFT code's and VASP's mean charges of an element differed by 0.01 e in the median, and by about 0.3 e at most, in perchlorates, where our DFT code's match a calculation with all the electrons."}, "notes": ["A Bader charge is not an oxidation state: in a salt it's usually smaller, and in an alloy it also counts how the atoms share the space.", "Our own script averages the atoms' charges, and gives any maximum of the density on a bond between two like atoms of a non-metal or metalloid to those atoms.", "The values leave out spin–orbit coupling.", "The remaining notes are on the crystal's structure and ground state.", "In our tests on five chlorides and bromides, the gap in r²SCAN with a U was up to 1.5 eV too narrow.", "With spin–orbit coupling a gap in r²SCAN+U is usually too narrow, so it needn't be nearer the real one than the gap without.", "r²SCAN+U can choose the wrong magnetic order, or give one to a crystal that really has none."], "caution": "The crystal's structure or ground state is in some doubt; see the notes after the results.", "values": {"mean_charges_e": {"Ag": 0.67, "Co": 1.28, "Pu": 2.07, "Cl": -0.67}, "mean_basin_volumes_Å3": {"Ag": 20.3, "Co": 10.7, "Pu": 20.6, "Cl": 29.2}}, "structure": {"cell": {"a": 6.662, "c": 11.829}, "sites": [["Ag", "2b", 0, 0, 0], ["Co", "2c", "1/3", "2/3", 0.25], ["Pu", "2d", "2/3", "1/3", 0.25], ["Cl", "12i", 0.0307, 0.3619, 0.1299]], "relaxed_in": "r²SCAN+U (U = 2.3 eV on Co and 1 eV on Pu)", "starting_structure": "a calculated one from the Alexandria database"}, "ground_state": {"method": "r²SCAN+U", "program": "our DFT code", "energy_above_hull_meV_per_atom": 47, "magnetic_order": "antiferromagnetic"}, "notes_on_the_results": {"notes": ["The remaining notes are on the crystal's structure and ground state.", "The ground state's moments on plutonium are the spins alone, without the orbital moments that spin–orbit coupling brings. The real moments on plutonium, and their order, may be quite different, or they may vanish.", "An order of the f orbitals strains the crystal by up to 0.5% and shifts atoms by up to 0.01 Å, which is averaged out in the structure that is given."]}, "run_times": {"this_property": ["Our DFT code, r²SCAN+U single point with Bader charges (18 atoms, 108 k-points, spin-polarised): 2.6 min on 16 vCPUs (Intel Xeon)."]}}